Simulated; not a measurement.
{"layers_of": "CH3O", "formula": "CH3O", "series": "Only the coverage changes.", "face": "CoSi₂(111)", "about": "Part of a network of reactions for the thermal atomic layer deposition of CoSi2 on itself. The slab was cut from the crystal at rev-vdW-DF2's lattice (a = 5.349 Å), and is 10.7 Å thick, with its lowest 50% of atoms held and Si outermost. In rev-vdW-DF2 it had the lowest surface energy of 18 endings of 9 low-index faces that aren't polar, each in its smallest cell, at chemical potentials midway between those of the film's equilibria with its two neighbouring solids. In rev-vdW-DF2's tests of this slab with Cl, CO and an adatom, a finer k-mesh than the energies' moved an energy of adsorption by up to 0.02 eV (1.6%), a wider cell (where the site was the same) by 0.01 eV (1.2%), and more held layers by 0.09 eV (7.5%), where the percentages are of those energies' mean size.", "method": "Plane-wave PAW DFT in our DFT code. rev-vdW-DF2 made the structures and vibrations, from starts that learned potentials proposed, and r²SCAN+rVV10, optB88-vdW and RPBE are single points on those structures. optB88-vdW is close kin to rev-vdW-DF2, so their agreement shows little. RPBE has no dispersion, so it binds large fragments too weakly, to the slab and to each other. A star marks what is adsorbed. Energies are electronic, with no zero-point energy unless they say so. PET-MAD ran with D3 dispersion. The slab is Co36Si72, with its lowest 54 atoms held, in a cell of 1.12 nm² by 27.5 Å, with a dipole correction. Its k-mesh is 2×2 shifted for structures and 3×3 shifted for energies, which are extrapolated from a Gaussian smearing of 0.2 eV. Each energy had a search for lower electronic states. rev-vdW-DF2's also tested for a magnet, and the other methods have spin only where it found one. Each layer is the lowest that was found with every copy whole and touching the slab, and with no atom of the slab over about 1.8 Å from its site. It has to repeat with the cell, so an order that doesn't fit is missed. Copies may not come within bonding distance, of about 1.25 single bonds, except by metal, Si or B atoms, or as bare P. Nothing here tests a layer against breaking up, or against a compound of the film.", "known_errors": ["Against 9 binding energies of H, O and small molecules on Ru, Rh and Ir, derived from measurements, the mean absolute error was 0.33 eV (29% of the mean size) in rev-vdW-DF2, 0.49 (43%) in r²SCAN+rVV10, 0.33 (29%) in optB88-vdW and 0.29 (25%) in RPBE. In rev-vdW-DF2, all of them were too strong. RPBE's error is mostly that of NH₃ and two alkanes, which it binds too weakly or not at all. In rev-vdW-DF2, 7 differences between them of over 0.2 eV (0.61 on average) were 25% off, and 100% had the right sign. So rev-vdW-DF2 missed our pass mark (0.2 eV and 25%, with differences under 50% off and 85% right in sign). Trends between faces are barely tested. No measured case had a halogen, a precursor or a large ligand, or was on Mo or a compound.", "Against the 7 densest layers seen in vacuum on Ru and Rh, the mean absolute error was 0.10 of a layer (17% of the mean size) in rev-vdW-DF2, 0.14 (23%) in r²SCAN+rVV10, 0.10 (17%) in optB88-vdW and 0.08 (14%) in RPBE. Ours end where one more molecule binds by under 30 kT, partly at assumed temperatures, and Cl's and Br's were 56% and 31% too dense in rev-vdW-DF2, though slow sticking may limit the measured ones. Against 2 measured falls of binding with coverage on Ru, the mean absolute error was 0.18 eV (41% of the mean size) in rev-vdW-DF2, 0.15 (34%) in r²SCAN+rVV10, 0.18 (40%) in optB88-vdW and 0.07 (16%) in RPBE. So rev-vdW-DF2 met our pass mark (20% in the layers, and 0.2 eV and 50% in the falls). No measured case was of a large ligand, or on Mo or a compound.", "For 42 random fragments and faces, a search twice as long from another seed differed by 0.010 eV a copy on average over 216 counts (4% of their mean change with coverage), and 0.24 at worst, where no atom of the slab had moved by over 0.8 Å. Where one had, it was 0.037 eV a copy on average over 69 counts (11% of their mean change with coverage), and 0.23 at worst.", "In 54 random cases with no spin in the narrower cells, VASP's r²SCAN+rVV10 gave the changes in a copy's mean energy with coverage within 0.011 eV of this program's on average (2.4% of their mean size), and 0.05 eV at worst."], "search": "At each count the learned potential PET-MAD began 80 to 96 relaxations, of ordered and random arrangements and of changes to the lowest. Another learned potential also ranked the lowest, with short anneals. DFT relaxed up to 4 of each count, and a lower one may exist.", "reaction": "CH4(g) + H2O(g) → CH3O* + 1.5 H2(g)", "how_to_read": "A further copy's energy is the mean for those added since the row before. Structures have z from the clean slab's highest atom, and leave out H. Distances between copies leave out H. Only the last listed copy vibrates, with everything else still, and it needn't be a typical one.", "clean_face_in_rev-vdW-DF2": {"sides_Å": [[11.35, 0.0], [-5.67, 9.83]], "repeats_of_its_smallest_cell": 9, "work_function_eV": 5.15, "highest_atoms_Å": "Si 0.03 2.17 -1.44; Si -1.86 5.44 -1.44; Si -3.75 8.72 -1.44; Si 3.81 2.17 -1.44; Si 1.92 5.44 -1.44; Si 0.03 8.72 -1.44; Si 7.59 2.17 -1.44; Si 5.70 5.44 -1.44; Si 3.81 8.72 -1.44; Co 1.92 1.08 -0.68; Co 0.03 4.35 -0.68; Co -1.86 7.63 -0.68; Co 5.70 1.08 -0.68; Co 3.81 4.35 -0.68; Co 1.92 7.63 -0.68; Co 9.48 1.08 -0.68; Co 7.59 4.35 -0.68; Co 5.70 7.63 -0.68; Si 11.37 -0.01 0.00; Si 9.48 3.26 0.00; Si 7.59 6.54 0.00; Si 3.80 -0.01 0.00; Si 1.91 3.26 0.00; Si 0.02 6.54 0.00; Si 7.59 -0.01 0.00; Si 5.70 3.26 0.00; Si 3.80 6.54 0.00"}, "layers": [{"copies": 1, "per_nm²": 0.9, "each_further_copy_eV": {"rev-vdW-DF2": 0.31, "r²SCAN+rVV10": 0.31, "optB88-vdW": 0.2, "RPBE": 0.92, "range": "0.72 eV, 166% of their mean size (0.11 eV without RPBE)", "signs": "agree"}, "in_rev-vdW-DF2": {"copies_by_their_bonds": {"O to 1 Si": 1}, "bonds_to_the_slab_Å": {"O–Si": "1.66"}, "mean_bader_charge_e": -0.8, "work_function_eV": 4.94, "largest_move_of_a_slab_atom_Å": 0.09, "the_last_copy's_wavenumbers_cm-1": "60 91 96 128 236 539 1034 1129 1148 1416 1437 1438 2902 2957 3020", "structure_Å": "C 1.01 2.74 2.64; O 1.98 3.29 1.75"}}, {"copies": 4, "per_nm²": 3.6, "each_further_copy_eV": {"rev-vdW-DF2": 0.16, "r²SCAN+rVV10": 0.12, "optB88-vdW": 0.03, "RPBE": 0.84, "range": "0.81 eV, 282% of their mean size (0.13 eV without RPBE)", "signs": "too near zero to tell"}, "mean_of_all_copies_eV": {"rev-vdW-DF2": 0.19, "r²SCAN+rVV10": 0.17, "optB88-vdW": 0.08, "RPBE": 0.86}, "in_rev-vdW-DF2": {"copies_by_their_bonds": {"O to 1 Si": 4}, "bonds_to_the_slab_Å": {"O–Si": "1.66 to 1.67"}, "to_the_nearest_other_copy_Å": "3.34 to 3.57", "mean_bader_charge_e": -0.79, "work_function_eV": 4.26, "largest_move_of_a_slab_atom_Å": 0.14, "the_last_copy's_wavenumbers_cm-1": "76 107 110 142 232 530 1023 1131 1148 1417 1437 1442 2901 2969 3004", "structure_Å": "C 1.08 3.24 2.65; O 2.06 3.06 1.62; C -5.21 9.09 2.65; O -5.59 10.04 1.65; C 4.23 0.66 2.64; O 3.62 -0.15 1.63; C -1.06 6.36 2.56; O 0.06 6.53 1.68"}}, {"copies": 6, "per_nm²": 5.4, "each_further_copy_eV": {"rev-vdW-DF2": 0.06, "r²SCAN+rVV10": 0.07, "optB88-vdW": -0.08, "RPBE": 0.83, "range": "0.91 eV, 350% of their mean size (0.15 eV without RPBE)", "signs": "differ"}, "mean_of_all_copies_eV": {"rev-vdW-DF2": 0.15, "r²SCAN+rVV10": 0.13, "optB88-vdW": 0.02, "RPBE": 0.85}, "in_rev-vdW-DF2": {"copies_by_their_bonds": {"O to 1 Si": 6}, "bonds_to_the_slab_Å": {"O–Si": "1.66 to 1.67"}, "to_the_nearest_other_copy_Å": "3.17 to 3.47", "mean_bader_charge_e": -0.79, "work_function_eV": 4.0, "largest_move_of_a_slab_atom_Å": 0.14, "the_last_copy's_wavenumbers_cm-1": "94 119 138 146 239 525 1022 1134 1151 1417 1433 1453 2910 2982 3001", "structure_Å": "C 0.99 6.46 2.60; O -0.08 6.51 1.66; C 4.67 0.05 2.62; O 3.62 -0.03 1.65; C 1.37 2.54 2.61; O 2.03 3.35 1.64; C 5.21 4.08 2.61; O 5.77 3.19 1.64; C -3.07 6.51 2.71; O -4.01 6.43 1.63; C 8.92 2.53 2.62; O 9.47 3.44 1.65"}}, {"copies": 7, "per_nm²": 6.3, "mean_of_all_copies_eV": {"rev-vdW-DF2": 0.08, "r²SCAN+rVV10": 0.0, "optB88-vdW": -0.01, "RPBE": 0.8}, "in_rev-vdW-DF2": {"copies_by_their_bonds": {"O to 1 Si": 7}, "bonds_to_the_slab_Å": {"O–Si": "1.66"}, "to_the_nearest_other_copy_Å": "3.19 to 3.35", "mean_bader_charge_e": -0.81, "work_function_eV": 4.08, "largest_move_of_a_slab_atom_Å": 0.94, "the_last_copy's_wavenumbers_cm-1": "106 110 141 166 246 542 1035 1139 1155 1417 1443 1446 2920 2992 3000", "structure_Å": "C 9.84 2.94 2.59; O 10.26 3.86 1.58; C 2.44 4.47 2.55; O 2.67 3.46 1.58; C -4.33 9.44 2.49; O -5.06 10.26 1.58; C 6.50 4.83 2.39; O 6.49 3.66 1.57; C 4.92 1.08 2.59; O 4.50 0.18 1.55; C -0.32 6.99 2.49; O 0.78 7.06 1.57; C 3.08 9.34 2.49; O 2.43 10.22 1.57"}}, {"copies": 9, "per_nm²": 8.1, "mean_of_all_copies_eV": {"rev-vdW-DF2": 0.08, "r²SCAN+rVV10": 0.02, "optB88-vdW": -0.03, "RPBE": 0.86}, "in_rev-vdW-DF2": {"copies_by_their_bonds": {"O to 1 Si": 9}, "bonds_to_the_slab_Å": {"O–Si": "1.66"}, "to_the_nearest_other_copy_Å": "3.05 to 3.15", "mean_bader_charge_e": -0.8, "work_function_eV": 3.91, "largest_move_of_a_slab_atom_Å": 0.97, "the_last_copy's_wavenumbers_cm-1": "127 146 155 178 227 519 1051 1132 1158 1421 1436 1441 2932 3001 3044", "structure_Å": "C 3.88 6.95 2.60; O 2.88 6.99 1.58; C 7.25 6.29 2.60; O 6.85 7.19 1.57; C -2.21 9.56 2.60; O -2.61 10.47 1.57; C 11.45 0.40 2.59; O 10.45 0.44 1.58; C 5.36 3.01 2.60; O 4.95 3.92 1.57; C 0.02 6.98 2.64; O -0.93 6.85 1.58; C 7.58 0.42 2.64; O 6.64 0.30 1.58; C 1.99 3.67 2.60; O 0.99 3.71 1.58; C -1.87 3.70 2.64; O -2.82 3.57 1.58"}}, {"copies": 10, "per_nm²": 9.0, "mean_of_all_copies_eV": {"rev-vdW-DF2": 0.25, "r²SCAN+rVV10": 0.19, "optB88-vdW": 0.13, "RPBE": 1.1}, "in_rev-vdW-DF2": {"copies_by_their_bonds": {"O to 1 Si": 9, "O to 1 Co and 1 Si": 1}, "bonds_to_the_slab_Å": {"O–Co": "2.09", "O–Si": "1.65 to 1.72"}, "to_the_nearest_other_copy_Å": "2.64 to 3.18", "mean_bader_charge_e": -0.8, "work_function_eV": 3.66, "largest_move_of_a_slab_atom_Å": 1.33, "the_last_copy_is_bonded": "O to 1 Si", "the_last_copy's_wavenumbers_cm-1": "144 164 200 227 284 518 1063 1153 1167 1427 1436 1461 2914 2993 3028", "structure_Å": "C 1.60 4.46 2.51; O 0.90 3.70 1.53; C 6.89 6.00 2.51; O 6.47 6.94 1.54; C 7.65 0.41 2.58; O 6.68 0.28 1.55; C -0.06 7.53 2.63; O -0.64 6.76 1.58; C -0.31 0.86 2.63; O -0.71 0.03 1.54; C 5.73 3.07 2.43; O 4.93 3.90 1.59; C 3.11 1.74 3.29; O 2.95 1.79 1.89; C -1.89 4.04 2.68; O -2.46 3.35 1.57; C -2.89 8.73 2.23; O -2.45 9.17 0.93; C 3.71 6.94 2.64; O 2.87 7.22 1.53"}}, {"copies": 11, "per_nm²": 9.9, "mean_of_all_copies_eV": {"rev-vdW-DF2": 0.36, "r²SCAN+rVV10": 0.32, "optB88-vdW": 0.22, "RPBE": 1.25}, "in_rev-vdW-DF2": {"copies_by_their_bonds": {"O to 1 Si": 9, "O to 1 Co and 1 Si": 2}, "bonds_to_the_slab_Å": {"O–Co": "2.04 to 2.09", "O–Si": "1.65 to 1.73"}, "to_the_nearest_other_copy_Å": "2.57 to 2.95", "mean_bader_charge_e": -0.8, "work_function_eV": 3.39, "largest_move_of_a_slab_atom_Å": 1.37, "the_last_copy_is_bonded": "O to 1 Si", "the_last_copy's_wavenumbers_cm-1": "171 185 218 242 265 540 1045 1124 1164 1414 1438 1463 2947 3061 3098", "structure_Å": "C 1.28 4.55 4.00; O 1.06 4.32 2.63; C 2.10 1.70 2.60; O 1.95 2.29 1.30; C -5.14 9.03 2.73; O -5.59 9.84 1.64; C -0.46 6.73 2.47; O 0.66 7.08 1.65; C -3.56 6.17 2.68; O -3.39 7.02 1.56; C 3.76 6.81 2.77; O 4.57 6.86 1.61; C 4.83 0.01 2.81; O 4.59 0.72 1.60; C 4.09 3.98 2.21; O 3.27 4.49 1.15; C 6.75 3.01 2.75; O 6.73 3.70 1.52; C 2.57 9.61 2.54; O 2.10 10.39 1.46; C -1.33 2.66 2.52; O -1.71 3.66 1.57"}}, {"copies": 13, "per_nm²": 11.7, "mean_of_all_copies_eV": {"rev-vdW-DF2": 0.69, "r²SCAN+rVV10": 0.66, "optB88-vdW": 0.54, "RPBE": 1.66}, "in_rev-vdW-DF2": {"copies_by_their_bonds": {"O to 1 Si": 9, "O to 1 Co and 1 Si": 4}, "bonds_to_the_slab_Å": {"O–Co": "2.03 to 2.19", "O–Si": "1.65 to 1.76"}, "to_the_nearest_other_copy_Å": "2.52 to 2.87", "mean_bader_charge_e": -0.8, "work_function_eV": 2.77, "largest_move_of_a_slab_atom_Å": 1.55, "the_last_copy_is_bonded": "O to 1 Si", "the_last_copy's_wavenumbers_cm-1": "115 182 211 237 299 464 1090 1140 1151 1431 1440 1452 2903 2968 2994", "structure_Å": "C 6.30 6.77 2.53; O 6.58 7.48 1.32; C 0.02 6.71 3.06; O 0.48 6.48 1.76; C -2.37 5.44 2.08; O -3.45 5.33 1.15; C 1.61 1.22 2.36; O 1.54 1.95 1.15; C 4.74 9.40 2.54; O 5.02 10.22 1.44; C 1.69 9.03 2.31; O 1.97 10.12 1.46; C 3.47 3.64 2.18; O 2.66 4.21 1.15; C 6.39 3.50 3.07; O 6.15 3.05 1.77; C 0.79 3.79 4.04; O 0.49 3.81 2.67; C 9.33 2.41 2.88; O 9.03 2.82 1.59; C 3.28 6.37 2.98; O 3.78 6.64 1.70; C -0.61 10.62 2.97; O -1.07 10.32 1.64; C -2.84 8.77 4.11; O -2.57 8.48 2.76"}}, {"copies": 14, "per_nm²": 12.6, "mean_of_all_copies_eV": {"rev-vdW-DF2": 0.92, "r²SCAN+rVV10": 0.89, "optB88-vdW": 0.77, "RPBE": 1.96}, "in_rev-vdW-DF2": {"copies_by_their_bonds": {"O to 1 Si": 8, "O to 1 Co and 1 Si": 6}, "bonds_to_the_slab_Å": {"O–Co": "1.99 to 2.21", "O–Si": "1.65 to 1.74"}, "to_the_nearest_other_copy_Å": "2.52 to 2.79", "mean_bader_charge_e": -0.79, "work_function_eV": 2.73, "largest_move_of_a_slab_atom_Å": 1.49, "the_last_copy_is_bonded": "O to 1 Si", "the_last_copy's_wavenumbers_cm-1": "244 261 280 343 427 468 1044 1125 1147 1432 1454 1472 2905 2948 2956", "structure_Å": "C 1.78 1.70 2.66; O 1.58 2.21 1.34; C 5.43 9.63 3.22; O 5.47 9.85 1.82; C 0.53 8.07 2.41; O 0.75 7.20 1.30; C 7.74 5.01 2.60; O 7.84 5.24 1.21; C 3.88 3.95 2.35; O 3.06 4.35 1.24; C 6.51 2.46 2.78; O 6.31 3.08 1.56; C 1.25 4.06 4.24; O 1.14 4.35 2.87; C 10.05 2.83 2.52; O 9.15 2.78 1.44; C 3.21 6.67 2.98; O 3.37 7.08 1.65; C 8.38 0.12 2.44; O 7.52 0.42 1.38; C -2.56 8.29 2.21; O -1.75 8.55 1.07; C 5.98 7.04 2.20; O 6.62 7.45 1.02; C -1.01 5.95 3.75; O -1.17 5.84 2.37; C 4.30 0.74 3.56; O 4.26 0.96 2.17"}}, {"copies": 15, "per_nm²": 13.5, "mean_of_all_copies_eV": {"rev-vdW-DF2": 1.16, "r²SCAN+rVV10": 1.16, "optB88-vdW": 1.01, "RPBE": 2.22}, "in_rev-vdW-DF2": {"copies_by_their_bonds": {"O to 1 Si": 8, "O to 1 Co and 1 Si": 7}, "bonds_to_the_slab_Å": {"O–Co": "2.00 to 2.12", "O–Si": "1.67 to 1.74"}, "to_the_nearest_other_copy_Å": "2.47 to 2.73", "mean_bader_charge_e": -0.79, "work_function_eV": 2.63, "largest_move_of_a_slab_atom_Å": 1.43, "the_last_copy_is_bonded": "O to 1 Si", "the_last_copy's_wavenumbers_cm-1": "238 247 279 303 364 445 1103 1132 1158 1441 1446 1464 2872 2909 2923", "structure_Å": "C 5.88 3.72 3.19; O 5.49 3.42 1.88; C 1.60 6.32 1.95; O 0.92 7.14 0.99; C 3.94 1.14 3.66; O 3.99 1.17 2.27; C -0.09 3.48 2.17; O -0.90 3.57 1.02; C 5.18 8.80 3.75; O 5.38 8.61 2.38; C -4.11 6.79 3.27; O -3.86 6.28 2.00; C 6.52 0.78 2.50; O 6.55 0.22 1.18; C 2.37 3.71 3.29; O 2.64 3.49 1.94; C 4.49 5.88 2.18; O 3.88 5.62 0.94; C -1.78 8.40 2.23; O -2.22 8.88 0.97; C 9.55 1.33 2.40; O 8.76 1.80 1.30; C 1.34 0.72 2.40; O 0.81 0.64 1.08; C -0.90 6.02 3.40; O -1.02 5.84 2.01; C 2.18 8.43 3.62; O 2.69 8.64 2.32; C 8.59 3.62 4.19; O 8.54 3.90 2.82"}}], "denser_layers": "The search stopped once further copies bound over 3.5 eV more weakly than a lone one on PET-MAD. ", "unevenness": "In rev-vdW-DF2 these counts lie above patches of a thinner and a denser layer: 4 (0.46 eV a cell), 6 (0.43 eV a cell). Either the copies gather into islands, or the denser layer rebuilds the face, or the cell or the search missed a lower arrangement.", "lower_structures": ["In rev-vdW-DF2, with 15 in the cell, a start in which one of the slab's atoms left its site ended 1.17 eV a cell lower, so that layer is at best metastable."], "whether_the_methods_agree_on_further_copies": {"margin_eV": 0.05, "on_each_member's_sign": {"agree": 1, "disagree": 1, "too_close_to_tell": 1}, "on_each_pair's_order": {"agree": 2, "disagree": 0, "too_close_to_tell": 1}}, "doubts": ["Some of these results are doubtful; see the notes after them."], "notes_on_the_results": {"doubts": ["With 7, 9, 10, 11, 13, 14, 15 in the cell, atoms of the slab move by up to 1.6 Å, which the listed structures don't show. So those energies include a lifting of atoms or a rebuilding of the face, which wasn't searched for itself. They can lie several eV a cell above the lowest, so no further copy's energy is listed between such a row and the next.", "With 7, 9, 10, 11 in the cell, the slab's top atoms have slid sideways together, by up to 0.9 Å. Whether a thicker slab would do so wasn't tested."]}, "run_times": ["a search for a fragment's layers with the learned potential PET-MAD (183 atoms): 7,260 s on 16 vCPUs (AMD EPYC).", "anneals by molecular dynamics, and relaxations with a learned potential, and not DFT, 10 runs (113 to 183 atoms): 90 to 176 s each on one shared H100.", "relaxations with a learned potential, and not DFT, 10 runs (113 to 183 atoms): 1 to 6 s each on one shared H100.", "rev-vdW-DF2 relaxation of a slab in our DFT code, 41 runs (108 to 183 atoms): 32 to 388 s each on 16 vCPUs (AMD EPYC).", "rev-vdW-DF2 single point on a slab in our DFT code, with a search for lower electronic states, 12 runs (108 to 183 atoms): 19 to 553 s each on 16 vCPUs (AMD EPYC).", "r²SCAN+rVV10 single point on a slab in our DFT code, with a search for lower electronic states, 11 runs (108 to 183 atoms): 115 to 290 s each on 16 vCPUs (AMD EPYC).", "optB88-vdW single point on a slab in our DFT code, with a search for lower electronic states, 11 runs (108 to 183 atoms): 45 to 120 s each on 16 vCPUs (AMD EPYC).", "RPBE single point on a slab in our DFT code, with a search for lower electronic states, 11 runs (108 to 183 atoms): 34 to 80 s each on 16 vCPUs (AMD EPYC).", "rev-vdW-DF2 force constants of an adsorbate by finite differences in our DFT code, 10 runs (113 to 183 atoms): 492 to 827 s each on 16 vCPUs (AMD EPYC)."]}